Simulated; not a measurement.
{"step": "Al(CH2CHCH2)(N(CH3)2)2* → Al(CH2CHCH2)(N(CH3)2)* + N(CH3)2*", "face": "IrAl(110)", "about": "Part of a network of reactions for the thermal atomic layer deposition of IrAl on itself. The slab was cut from the crystal at rev-vdW-DF2's lattice (a = 3.006 Å), and is 6.5 Å thick, with its lowest 50% of atoms held and Al and Ir outermost. In rev-vdW-DF2 it had the lowest surface energy, by only 1 to 3%, of 8 endings of 5 low-index faces that aren't polar, each in its smallest cell, at chemical potentials midway between those of the film's equilibria with its two neighbouring solids. In rev-vdW-DF2's tests of this slab with Cl, CO and an adatom, a finer k-mesh than the energies' moved an energy of adsorption by up to 0.04 eV (2.2%), a wider cell (where the site was the same) by 0.02 eV (1.0%), and more held layers by 0.08 eV (4.1%), where the percentages are of those energies' mean size.", "method": "Plane-wave PAW DFT in our DFT code. rev-vdW-DF2 made the structures and vibrations, from starts that learned potentials proposed, and r²SCAN+rVV10, optB88-vdW and RPBE are single points on those structures. optB88-vdW is close kin to rev-vdW-DF2, so their agreement shows little, and RPBE has no dispersion, so it binds large fragments too weakly. A star marks what is adsorbed. Each fragment is alone in its cell on a clean face, where a film that grows is crowded and rough. Energies are electronic, with no zero-point energy unless they say so. The slab is Al56Ir56, with its lowest 56 atoms held, in a cell of 1.79 nm² by 25 Å, with a dipole correction. Its k-mesh is 2×2 shifted for structures and 2×2 shifted for energies, which are extrapolated from a Gaussian smearing of 0.2 eV. Each energy had a search for lower electronic states. rev-vdW-DF2's also tested for a magnet, and the other methods have spin only where it found one. Wavenumbers are with the slab held still, so by the reduced mass the stretch of a bond to one of its atoms is too low, by up to about half where that atom is much the lighter. Reactants and products are each at their lowest found, and apart, from runs that aren't among those timed here. Free molecules and solids were relaxed in rev-vdW-DF2 too, in cells and meshes of their own, and each method has one cutoff for them and the slab. Atoms count as bonded within 1.22 times the sum of their covalent radii plus 0.1 Å, and hollows of different stacking aren't told apart.", "search": "The learned potential PET-MAD began 18 scans and 40 guesses with the bonds half made, and refined the lowest, which it also tried at 24 other places. Another learned potential climbed from 32 copies of the lowest tops. DFT tried 3 of the lowest paths, and a lower one may exist. Moves between sites and conformers are taken to be faster than the step. One calculator jumped between all these structures, which is the likely cause of any warning on its trajectory's energy.", "known_errors": ["Against 15 barriers of small molecules on Ru, Rh, Ir and NiAl, derived from measurements (three are those of functionals that match molecular beams, one of them RPBE), the mean absolute error was 0.41 eV (46% of the mean size) in rev-vdW-DF2, 0.50 (55%) in r²SCAN+rVV10, 0.35 (39%) in optB88-vdW and 0.16 (18%) in RPBE. On average rev-vdW-DF2 put the 7 from the gas 0.56 eV (77%) too low, the 5 splittings on the surface 0.29 eV (31%) too low and the 3 recombinations 0.28 eV (22%) too high. In rev-vdW-DF2, 29 differences between them of over 0.2 eV (0.87 on average) were 58% off, and 86% had the right sign. So rev-vdW-DF2 missed our pass mark (0.2 eV and 25%, with differences under 50% off and 85% right in sign). RPBE met it. Trends between faces are barely tested. No measured case had a halogen, a precursor or a large ligand, or was on Mo or a silicide.", "In all 26 whole reactions that were checked against tabulated enthalpies (of metal halides, carbonyls and RuO₄), all four methods put the way from the gaseous precursor to the film too far uphill, by a mean 1.6 to 1.9 eV a molecule (47% to 57% of the mean size). Their spread doesn't show this error, and how it's shared among the steps is unknown.", "A random 162 steps were searched again on PET-MAD alone, about three times as hard and from another seed. In rev-vdW-DF2 its top was over 0.1 eV lower (about 14% of a typical barrier) in 24, and that much higher in 11. Only 10 of the lower ones were converged saddles that lead to the products, and those were at most 0.5 eV lower.", "As a test of the program alone, VASP made r²SCAN+rVV10 single points on the same structures for 1099 steps of smaller fragments without spin. Its barriers differed from our DFT code's by a mean 0.004 eV (0.6% of their mean size), and by at most 0.03."], "outcome": "The top is a saddle that was converged on DFT's forces, with a negative curvature along its mode. DFT relaxations from its two sides gave the structures before and after it. Those could stop at 0.05 eV/Å, so either may be a shelf and no true minimum.", "top_above_the_reactants_eV": {"rev-vdW-DF2": 0.97, "r²SCAN+rVV10": 1.0, "optB88-vdW": 1.03, "RPBE": 0.88, "range": "0.15 eV, 15% of their mean size (0.06 eV without RPBE)"}, "top_above_the_free_molecule_eV": {"rev-vdW-DF2": -2.62, "r²SCAN+rVV10": -2.92, "optB88-vdW": -2.65, "RPBE": -0.59, "range": "2.33 eV, 106% of their mean size (0.30 eV without RPBE)", "signs": "agree"}, "reaction_energy_eV": {"rev-vdW-DF2": 0.23, "r²SCAN+rVV10": 0.12, "optB88-vdW": 0.41, "RPBE": 0.25, "range": "0.29 eV, 115% of their mean size (0.29 eV without RPBE)", "signs": "agree"}, "rates": {"about": "By transition-state theory, at kT/h over the highest in free energy of the top and the two sides, with no tunnelling, diffusion or count of equivalent paths. Where two fragments meet, a constant is per site, and is to be multiplied by both coverages. The adsorbate's atoms vibrate harmonically on a rigid slab, with imaginary modes and those under 50 cm⁻¹ raised to that, which understates the entropy of what is loosely bound.", "°C": [200, 300, 400], "forward": {"rev-vdW-DF2_zero_point_change_to_the_top_eV": -0.07, "rev-vdW-DF2_prefactor_over_the_top_at_300_°C_per_s": "2.1e+13", "log10_rate_constant_per_s": {"rev-vdW-DF2": [3.7, 5.4, 6.6], "r²SCAN+rVV10": [3.3, 5.1, 6.4], "optB88-vdW": [3.1, 4.9, 6.2], "RPBE": [4.6, 6.2, 7.3], "range": [1.5, 1.3, 1.1], "range_without_RPBE": [0.6, 0.5, 0.4]}}, "backward": {"rev-vdW-DF2_zero_point_change_to_the_top_eV": -0.02, "rev-vdW-DF2_prefactor_over_the_top_at_300_°C_per_s": "2.0e+13", "log10_rate_constant_per_s": {"rev-vdW-DF2": [5.5, 6.9, 7.9], "r²SCAN+rVV10": [4.0, 5.7, 6.8], "optB88-vdW": [6.9, 8.0, 8.8], "RPBE": [6.7, 7.9, 8.7], "range": [2.9, 2.3, 2.0], "range_without_RPBE": [2.9, 2.3, 2.0]}}, "from_the_gas": {"about": "Of an ideal gas that is trapped at every collision, and then either leaves or takes this step, on 15 sites a nm².", "collisions_per_site_and_s_at_10_Pa": [6500.0, 5900.0, 5400.0], "log10_chance_per_collision": {"rev-vdW-DF2": [0.0, 0.0, 0.0], "r²SCAN+rVV10": [0.0, 0.0, 0.0], "optB88-vdW": [0.0, 0.0, 0.0], "RPBE": [-2.6, -3.6, -4.3], "range": [2.6, 3.6, 4.3], "range_without_RPBE": [0.0, 0.0, 0.0]}}}, "in_rev-vdW-DF2": {"apart": {"Al(CH2CHCH2)(N(CH3)2)2*": "Al to 2 Al and 1 Ir; C to 1 Ir; N to 1 Al (×2)", "Al(CH2CHCH2)(N(CH3)2)*": "Al to 2 Al and 2 Ir; C to 1 Ir (×2); N to 1 Al", "N(CH3)2*": "N to 1 Al and 1 Ir"}, "along_the_path": {"before": {"eV_against_the_top_on_the_structures_mesh": -0.98, "parting_Al1–N14_Å": 1.99, "bonded": "Al to 2 Al and 1 Ir; C to 1 Ir; N to 1 Al (×2)"}, "top": {"eV_against_the_top_on_the_structures_mesh": 0.0, "parting_Al1–N14_Å": 3.62, "bonded": "Al to 2 Al and 1 Ir; C to 1 Ir (×2); N to 1 Al (×2)"}, "after": {"eV_against_the_top_on_the_structures_mesh": -0.54, "parting_Al1–N14_Å": 4.71, "bonded": "Al to 2 Al and 1 Ir; C to 1 Ir (×2); N to 1 Al and 1 Ir; N to 1 Al"}}, "at_the_top": {"bonds_to_the_slab_Å": {"Al1–Ir(s)": [2.37], "Al1–Al(s)": [2.78, 2.94], "C5–Ir(s)": [2.28], "C7–Ir(s)": [2.21], "N14–Al(s)": [1.88], "N23–Al(s)": [2.1]}, "own_bonds_Å": {"Al1–C2": 1.99, "C2–C5": 1.52, "C5–C7": 1.43, "C10–N14": 1.45, "N14–C15": 1.45, "Al1–N23": 1.93, "C19–N23": 1.48, "N23–C24": 1.48}, "bader_charge_e": -0.29, "bader_charges_e": {"Al1": 2.1, "C2": -0.65, "C5": -0.08, "C7": -0.17, "C10": 0.34, "N14": -1.29, "C15": 0.33, "C19": 0.29, "N23": -1.49, "C24": 0.29}, "work_function_eV": {"clean": 5.18, "with_it": 4.28}, "d_band_centre_of_the_bonded_atoms_when_clean_eV": -1.7, "largest_move_of_a_slab_atom_Å": 0.53, "wavenumbers_cm-1": "52i 67 77 79 92 114 117 127 142 174 186 211 230 248 250 262 264 269 293 304 323 369 401 443 461 485 532 579 633 800 887 892 898 929 1012 1023 1027 1032 1058 1077 1080 1096 1097 1137 1139 1152 1191 1210 1212 1316 1375 1379 1381 1396 1404 1405 1411 1419 1421 1430 1433 1439 1451 1455 2845 2850 2877 2883 2889 2895 2901 2934 2941 2950 2957 2958 2960 2970 2981 2984 3021", "structure_Å": "Al1 0.00 0.00 2.05; C2 -1.21 -1.27 2.97; H3 -0.62 -2.21 3.04; H4 -1.47 -1.01 4.02; C5 -2.50 -1.53 2.21; H6 -2.95 -2.51 2.41; C7 -3.44 -0.47 2.01; H8 -3.14 0.53 2.33; H9 -4.50 -0.68 2.23; C10 0.76 4.21 3.15; H11 0.93 3.66 4.09; H12 0.52 5.25 3.42; H13 1.70 4.21 2.58; N14 -0.31 3.59 2.38; C15 -1.54 3.56 3.16; H16 -1.88 4.58 3.44; H17 -2.36 3.11 2.58; H18 -1.41 2.99 4.10; C19 2.54 1.03 3.05; H20 2.25 1.14 4.11; H21 3.64 0.94 2.99; H22 2.26 1.95 2.50; N23 1.89 -0.14 2.44; C24 2.31 -1.36 3.16; H25 2.03 -1.31 4.22; H26 3.41 -1.47 3.09; H27 1.86 -2.26 2.70; Al(s) 2.21 -0.21 0.36; Al(s) -0.26 -1.95 -0.14; Ir(s) -0.28 0.71 -0.19; Ir(s) -2.77 -1.10 -0.01; Al(s) -0.29 3.25 0.53"}}, "notes": ["Whatever has over nine atoms other than H is in a wider cell than the rest. Each energy is taken against its own cell's clean slab.", "No barrier was sought between the gas and its adsorbed state."], "run_times": ["a search for a fragment's poses with the learned potential PET-MAD (139 atoms): 1,061 s on 16 vCPUs (Intel Xeon).", "a search for a step's saddles with the learned potential PET-MAD (139 atoms): 3,571 s on 16 vCPUs (Intel Xeon).", "rev-vdW-DF2 search for a saddle and its ends in our DFT code, with the learned potential PET-MAD choosing the steps, 2 runs (139 atoms): 836 to 1,109 s each on 16 vCPUs (AMD EPYC).", "rev-vdW-DF2 relaxation of a slab in our DFT code (112 atoms): 81 s on 16 vCPUs (AMD EPYC).", "rev-vdW-DF2 single point on a slab in our DFT code, with a search for lower electronic states, 3 runs (112 to 139 atoms): 57 to 543 s each on 16 vCPUs (AMD EPYC, Intel Xeon).", "r²SCAN+rVV10 single point on a slab in our DFT code, with a search for lower electronic states, 2 runs (112 to 139 atoms): 245 to 408 s each on 16 vCPUs (AMD EPYC, Intel Xeon).", "optB88-vdW single point on a slab in our DFT code, with a search for lower electronic states, 2 runs (112 to 139 atoms): 56 to 75 s each on 16 vCPUs (AMD EPYC).", "RPBE single point on a slab in our DFT code, with a search for lower electronic states, 2 runs (112 to 139 atoms): 41 to 50 s each on 16 vCPUs (AMD EPYC).", "searches for saddles and their ends with a learned potential, and not DFT (139 atoms): 12 s on one shared H100.", "rev-vdW-DF2 force constants of an adsorbate by finite differences in our DFT code, 5 runs (139 atoms): 928 to 2,857 s each on 16 vCPUs (AMD EPYC, Intel Xeon)."]}